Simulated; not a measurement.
{"formula": "PbAcO2Br", "space_group": "I4mm", "property": "Bader charges", "method": {"name": "r²SCAN+rVV10, with Bader's analysis of the density", "program": "our DFT code", "known_error": "In our tests on over 100 crystals, our DFT code's and VASP's mean charges of an element differed by 0.01 e in the median, and by about 0.3 e at most, in perchlorates, where our DFT code's match a calculation with all the electrons."}, "notes": ["A Bader charge is not an oxidation state: in a salt it's usually smaller, and in an alloy it also counts how the atoms share the space.", "Our own script averages the atoms' charges, and gives any maximum of the density on a bond between two like atoms of a non-metal or metalloid to those atoms.", "The values leave out spin–orbit coupling.", "The remaining notes are on the crystal's structure and ground state.", "The gap in r²SCAN+rVV10 is typically 20 to 30% too narrow, by our tests.", "With spin–orbit coupling a gap in r²SCAN+rVV10 is usually too narrow, so it needn't be nearer the real one than the gap without."], "structure": {"cell": {"a": 4.176, "c": 12.914}, "sites": [["Pb", "2a", 0, 0, 0], ["Ac", "2a", 0, 0, 0.3165], ["O", "4b", 0, 0.5, 0.4106], ["Br", "2a", 0, 0, 0.6788]], "relaxed_in": "r²SCAN+rVV10", "starting_structure": "a calculated one from the Alexandria database"}, "values": {"mean_charges_e": {"Pb": 1.29, "Ac": 2.21, "O": -1.35, "Br": -0.79}, "mean_basin_volumes_Å3": {"Pb": 24.8, "Ac": 23.1, "O": 14.5, "Br": 35.8}}, "ground_state": {"method": "r²SCAN+rVV10", "program": "our DFT code", "energy_above_hull_meV_per_atom": 23, "magnetic_order": "none"}, "run_times": {"this_property": ["Our DFT code, r²SCAN+rVV10 single point with Bader charges (5 atoms, 400 k-points): 25 s on 4 vCPUs (Intel Xeon)."]}}